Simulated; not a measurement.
{"material": "amorphous In₃₉Ga₃₅Zn₂₆ oxide", "nominal_atomic_percent": {"Ga": 14.77, "In": 16.46, "O": 57.81, "Zn": 10.97}, "how_its_cells_were_made": "The learned potential PET-MAD-S 1.6 cooled 6 melts of about 100 atoms (starting temperature 3200 to 3500 K) at 71 to 77 K/ps, with its pressure corrected to DFT's, to 45% of their starting temperature, and then to 300 K in a few ps. VASP, in r²SCAN+rVV10 without spin, then relaxed each glass's atoms and volume at 0 K. Springs kept the hot anions from pairing. So fast a quench leaves more disorder than a real glass has, and the composition may really crystallise or unmix.", "cell": "Number 3 of 5. One cell's values scatter about the glass's.", "atoms_in_the_cell": {"Ga": 15, "In": 17, "O": 59, "Zn": 11}, "structure": {"method": "A learned potential's quench, last relaxed in r²SCAN+rVV10 by our DFT code.", "cubic_cell_side_angstrom": 10.807, "positions_angstrom": {"Ga": [[9.13, 9.09, 3.94], [9.18, 2.73, 9.41], [9.37, 10.16, 9.14], [9.33, 5.87, 5.12], [2.54, 7.27, 5.93], [9.66, 6.88, 9.98], [0.47, 5.94, 7.63], [4.72, 9.14, 6.78], [6.09, 4.79, 3.16], [7.89, 6.77, 1.27], [3.86, 10.73, 3.98], [6.39, 2.99, 0.4], [4.26, 5.64, 0.39], [0.79, 2.93, 2.36], [4.57, 0.57, 0.5]], "In": [[1.17, 4.24, 10.53], [8.88, 3.75, 2.13], [6.81, 4.98, 8.9], [0.35, 6.47, 2.78], [6.6, 0.83, 8.83], [0.97, 2.51, 7.3], [1.38, 0.81, 10.27], [10.71, 9.12, 0.83], [6.01, 8.62, 3.65], [7.36, 10.08, 1.14], [0.48, 9.99, 6.55], [6.15, 8.25, 9.52], [5.96, 5.94, 5.95], [3.71, 2.74, 2.58], [3.27, 8.89, 1.38], [8.2, 2.91, 6.32], [4.77, 2.78, 6.11]], "O": [[10.27, 0.14, 10.65], [7.94, 1.47, 4.74], [1.13, 8.32, 5.6], [0.25, 4.61, 1.57], [5.99, 2.85, 9.3], [1.26, 4.5, 6.81], [8.66, 1.12, 8.69], [3.13, 9.44, 7.64], [7.84, 4.87, 5.45], [6.72, 8.07, 1.64], [5.18, 10.07, 5.28], [7.84, 6.59, 10.15], [8.47, 3.92, 8.16], [2.28, 0.01, 4.92], [9.35, 9.67, 7.34], [7.66, 8.98, 5.1], [0.02, 5.6, 9.39], [10.38, 10.26, 4.61], [3.19, 2.34, 7.37], [5.11, 4.72, 7.5], [10.47, 4.86, 4.08], [5.35, 4.21, 4.79], [9.81, 6.6, 6.77], [4.35, 7.4, 6.25], [9.13, 9.67, 2.19], [8.34, 3.32, 0.13], [7.78, 9.53, 9.96], [3.44, 1.0, 9.75], [6.9, 6.97, 7.64], [0.26, 2.75, 9.34], [1.73, 2.43, 0.86], [9.55, 7.31, 3.94], [9.79, 7.04, 1.07], [2.11, 6.84, 7.78], [3.13, 4.6, 9.94], [5.99, 9.76, 7.97], [6.41, 1.65, 6.83], [10.01, 2.14, 2.67], [6.78, 3.1, 2.36], [5.93, 4.94, 0.05], [3.14, 6.78, 1.3], [10.35, 8.48, 9.57], [3.88, 8.74, 3.38], [4.57, 2.49, 0.76], [5.7, 6.58, 3.92], [7.79, 5.45, 2.5], [3.47, 0.31, 2.07], [4.9, 9.55, 0.13], [1.92, 9.44, 10.65], [1.08, 0.51, 8.02], [6.3, 10.55, 2.85], [4.62, 1.69, 4.19], [4.38, 7.08, 9.61], [4.41, 4.76, 2.26], [2.01, 3.09, 3.69], [2.27, 6.17, 4.42], [1.14, 8.41, 2.38], [6.49, 0.96, 0.19], [10.21, 2.28, 6.02]], "Zn": [[6.5, 1.53, 3.45], [1.39, 9.44, 3.95], [4.03, 2.89, 9.48], [2.76, 8.36, 9.22], [8.38, 8.07, 6.97], [1.41, 4.45, 4.9], [3.75, 6.47, 3.21], [9.87, 1.28, 4.38], [3.12, 0.48, 7.85], [7.0, 0.01, 5.71], [3.68, 5.74, 8.28]]}}, "density": {"method": "The volume that VASP's r²SCAN+rVV10 gave after the learned potential's quench.", "known_error": "It was 4% from the measured density (root mean square) in 45 oxide glasses and dense films.", "g_per_cm3": 6.13}, "thermal_conductivity": {"method": "Calculated by the harmonic theory of Allen and Feldman, in r²SCAN+rVV10 without spin, by our plane-wave PAW DFT code. That relaxed the cell's atoms again at its volume, to 0.003 eV/Å, and found its force constants by perturbation theory, at 500 eV and Γ. They were interpolated to 4×4×4 wavevectors, with the long-ranged forces of the Born charges. A mode's diffusivity sums its couplings to the others by the heat flux, and we gave that sum's delta function a Gaussian's standard deviation of 0.99 meV, which is four spacings of the lower half of the modes. The modes have Bose–Einstein statistics, and the structure is frozen at every temperature. Anharmonicity, the long free paths of sound waves, any electrons' heat and a film's interfaces are left out.", "known_error": "It usually reads low, and it failed its check on films. For about 55 bulk oxide glasses at room temperature, it gave a median 0.8 of the measured value, and 0.65 to 1.1 for eight in ten. About a quarter of those were measured as diffusivities, which we multiplied by our own heat capacities. For 19 oxide and nitride films the median was 0.8 too, but that range was 0.5 to 1.6, and it predicted the changes between one laboratory's films no better than assuming none. In–Zn and In–Ga–Zn oxides read 0.45 to 0.75, and no oxide of Hf or Zr could be checked. Other temperatures are nearly unchecked, and the cold values can be much lower still, as Si₃N₄'s was at 100 K.", "at_300_k_w_per_m_k": 0.775, "along_x_y_and_z_at_300_k_w_per_m_k": [0.736, 0.805, 0.782], "by_temperature_w_per_m_k": {"100 K": 0.438, "150 K": 0.573, "200 K": 0.666, "250 K": 0.73, "300 K": 0.775, "400 K": 0.828, "500 K": 0.857, "600 K": 0.874}}, "dielectric_response": {"method": "Perturbation theory in r²SCAN+rVV10 by our DFT code, on a shifted 2×2×2 mesh, with the ions' part from the harmonic modes at Γ. One soft mode can dominate that part in a cell.", "known_error": "These weren't themselves checked against measurements. In 356 oxide cells both constants were a median 2% above those of a method in VASP, whose static constant erred by about 25% against measured oxides. That one was 1.6 to 1.8 times too high for five of nine films with much La or Zr, and only 0.4 to 0.6 of the four highest measured constants, those of Nb₂O₅, SrTa₂O₆, LaLuO₃ and a bismuth borate.", "electronic_dielectric_constant": 4.24, "static_dielectric_constant": 18.6, "mean_born_charges_e": {"Ga": 2.91, "In": 3.27, "O": -2.08, "Zn": 2.13}}, "notes_on_the_results": {"remarks": ["One melt gave no relaxation. The relaxation stalled."]}, "run_times": ["r²SCAN+rVV10 relaxation, perturbation theory with a field and Allen–Feldman sums in our DFT code (102 atoms): 762 s on 16 vCPUs (AMD EPYC)."]}